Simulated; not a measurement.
{"conductor": "TiN (rock salt)", "space_group": "Fm-3m (225)", "shape": "a free-standing wire along [110]", "atoms_in_the_bare_cut's_repeat": "Ti18N18", "nominal_diameter_nm_at_r²SCAN's_lattice": 1.21, "series": ["The wires of TiN (rock salt) along [110]", "Conductors' bare wires of about 1.25 nm in diameter"], "about": "The ballistic conductance counts the channels that are open along the current, with the atoms at rest. It's the most that this perfect periodic structure could pass, with ideal contacts, and isn't a resistivity: a real line conducts far less once it's longer than a mean free path, and roughness can scatter its surface's states most.", "method": "Plane-wave PAW DFT in VASP, in r²SCAN, PBEsol and RPBE, at 450 eV, with the datasets N and Ti_pv, about 11 Å of vacuum and no dipole correction. The structure is r²SCAN's, and in PBEsol and RPBE it's scaled evenly to that method's own bulk volume, without being relaxed again. The self-consistent run, which gives the work function, has a Gaussian smearing of 0.06 eV, and k-points that span 60 Å or more. In its fixed potential we took the bands and their slopes at 59 k-points in r²SCAN, on a mesh that is 3 times as fine near the Fermi level. Our own script then continued each level linearly across its cell of that mesh, found the chemical potential at 300 K, and averaged the number of open channels over the electrons' energies. The bulk's values are calculated likewise, along the same direction. The nominal diameter and cross-section are those of a cylinder that holds the conductor's atoms at the bulk's mean volume for an atom. The excess energy is at 0 K, over as much of the bulk crystal as its atoms make. 1 fΩ m² is 10⁻¹⁵ Ω m², and one quantum is 77.5 µS.", "structure_found_by": "Of the round cuts of about this diameter through the crystal, we took the one that breaks the fewest bonds for its girth and keeps near the formula, by a count of bonds and not by DFT. It keeps r²SCAN's bulk lattice along its axis, in the shortest repeat. PBEsol relaxed all its atoms, both as cut and from a shaken start with no symmetry. The shaken one ended no lower, to within 10 meV, so r²SCAN then relaxed the other. Longer repeats and other packings weren't searched, so it needn't be the lowest form, and a real wire might reconstruct or break up. r²SCAN's relaxation has 0.1 eV of smearing, and k-points that span 40 Å or more. With those it also tried a start with parallel moments and one with mixed signs. The cell is 0.322 eV lower with moments, so it was relaxed again with them, and the other methods start from those. Each method's final run also started from larger moments, whose state is taken, with no further relaxation, if it's over 3 meV lower. Another magnetic order may be lower still.", "tests": "Our sums gave free electrons' exact conductance within 1% in one, two and three dimensions, but they can miscount at a node or a small gap, usually upwards, unless the mesh there is very fine. Several metals' bulk conductances are within about 1% of those that a second code, our DFT code, gave by another method, and CoSi's and CuAl2's within 3%. A finer mesh moved most tested bulks' by at most about 1%. In six wires, of Cu, Ru, Mo, NiAl, CoSi and NbAs, a cutoff of 600 eV, 5 Å more vacuum or denser k-points in the self-consistent run moved r²SCAN's conductance by at most 1.3%, its excess energy by 0.2% and its work function by 0.09 eV (2%). Two other settings matter more. ", "lab_check": "The conductance hasn't been checked against measurements. The work functions missed our check, on 24 clean faces of ten elements, in films of 1.5 nm or more, against Derry, Kern and Worth's recommended values (as arXiv:1902.07811 quotes them). On average r²SCAN's were 0.28 eV (5.9%) off, PBEsol's 0.20 eV (4.2%) and RPBE's 0.41 eV (8.7%), mostly too low, where our mark was 5%. Their changes between faces were 38 to 43% off, against a mark of 35%, though about 89% had the right sign.", "doubts": ["Some of these results are doubtful; see the notes after them."], "results": {"r²SCAN": {"ballistic_conductance_along": {"[110]": {"in_quanta_of_2e2_over_h": 3.09, "per_area_of_the_cross_section_per_fOhm_m2": 0.21, "the_bulk's_per_fOhm_m2": 1.26, "over_the_bulk's": 0.167, "quanta_with_the_chemical_potential_shifted_by_eV": {"-0.2": 4.44, "-0.1": 2.92, "+0.1": 4.12, "+0.2": 5.86}, "percent_in_the_up_spin": 50, "conductivity_over_the_bulk's_if_all_states_had_one_lifetime": 0.0711}}, "density_of_states_at_the_chemical_potential_per_eV_and_atom_of_the_conductor": 0.225, "the_bulk's_density_of_states": 0.409, "work_function_eV": 4.07, "excess_energy_eV_per_atom": 0.532, "excess_energy_per_nominal_surface_J_m2": 2.7, "moments_in_the_atoms'_spheres_muB": {"least": -0.74, "most": 0.74, "sum": 0.01}}, "PBEsol": {"lengths_scaled_by": 0.9933, "ballistic_conductance_along": {"[110]": {"in_quanta_of_2e2_over_h": 5.47, "per_area_of_the_cross_section_per_fOhm_m2": 0.376, "the_bulk's_per_fOhm_m2": 1.27, "over_the_bulk's": 0.297, "quanta_with_the_chemical_potential_shifted_by_eV": {"-0.2": 5.88, "-0.1": 4.52, "+0.1": 6.42, "+0.2": 6.43}, "percent_in_the_up_spin": 51, "conductivity_over_the_bulk's_if_all_states_had_one_lifetime": 0.104}}, "density_of_states_at_the_chemical_potential_per_eV_and_atom_of_the_conductor": 0.382, "the_bulk's_density_of_states": 0.404, "work_function_eV": 4.03, "excess_energy_eV_per_atom": 0.557, "excess_energy_per_nominal_surface_J_m2": 2.87, "moments_in_the_atoms'_spheres_muB": {"least": -0.53, "most": 0.53, "sum": 0.04}}, "RPBE": {"lengths_scaled_by": 1.0095, "ballistic_conductance_along": {"[110]": {"in_quanta_of_2e2_over_h": 3.37, "per_area_of_the_cross_section_per_fOhm_m2": 0.224, "the_bulk's_per_fOhm_m2": 1.23, "over_the_bulk's": 0.183, "quanta_with_the_chemical_potential_shifted_by_eV": {"-0.2": 4.67, "-0.1": 3.86, "+0.1": 5.06, "+0.2": 6.3}, "percent_in_the_up_spin": 50, "conductivity_over_the_bulk's_if_all_states_had_one_lifetime": 0.0752}}, "density_of_states_at_the_chemical_potential_per_eV_and_atom_of_the_conductor": 0.28, "the_bulk's_density_of_states": 0.44, "work_function_eV": 3.91, "excess_energy_eV_per_atom": 0.436, "excess_energy_per_nominal_surface_J_m2": 2.18, "moments_in_the_atoms'_spheres_muB": {"least": -0.62, "most": 0.62, "sum": 0.01}}}, "agreement_on_the_conductance_per_area": {"[110]": {"range_across_methods_as_percent_of_their_mean": 62, "it_is": "below the bulk's in every method"}}, "inside_the_wire": {"about": "In r²SCAN. The shares of the conductance along [110] weigh each state by its projections on the atoms' spheres, which favour d orbitals.", "a_bond_joins_atoms_of_the_ideal_cut_within_A": 2.54, "percent_of_the_bulk's_bonds_lost": 17, "mean_change_in_a_bond's_length_percent": -1.4, "widest_distance_across_between_nuclei_A": 11.0, "percent_of_atoms_that_lost_a_bond": 50, "percent_of_the_conductance_on_those": 64}, "structure_in_r²SCAN": {"repeat_A": [[2.9943, 0.0, 0.0]], "currents'_directions": {"[110]": [1.0, 0.0, 0.0]}, "atoms_A": [["Ti", 0.0, 5.98, 9.083], ["N", 1.497, 5.134, 10.279], ["N", 1.497, 6.845, 7.863], ["N", 0.0, 7.732, 10.265], ["N", 0.0, 4.282, 7.828], ["Ti", 1.497, 3.459, 9.066], ["Ti", 1.497, 6.837, 11.452], ["Ti", 1.497, 8.61, 9.011], ["Ti", 0.0, 4.294, 11.468], ["Ti", 1.497, 5.173, 6.582], ["Ti", 0.0, 7.725, 6.621], ["N", 0.0, 2.532, 10.26], ["N", 0.0, 6.019, 12.724], ["N", 0.0, 9.483, 7.779], ["N", 0.0, 6.045, 5.349], ["Ti", 0.0, 9.364, 11.414], ["Ti", 0.0, 2.655, 6.674], ["N", 1.497, 3.423, 12.697], ["N", 1.497, 8.644, 12.655], ["N", 1.497, 1.723, 7.763], ["N", 1.497, 10.39, 10.3], ["N", 1.497, 3.363, 5.335], ["Ti", 1.498, 5.148, 14.301], ["Ti", 1.498, 1.333, 11.604], ["N", 1.496, 8.562, 5.437], ["Ti", 0.0, 7.638, 13.86], ["Ti", 0.0, 0.921, 9.11], ["Ti", 1.497, 10.127, 6.591], ["Ti", 1.497, 6.952, 4.347], ["Ti", 0.0, 11.043, 9.107], ["Ti", 0.0, 4.269, 4.324], ["Ti", 0.0, 2.686, 13.736], ["N", 1.498, 6.979, 14.896], ["N", 1.498, 0.164, 10.077], ["N", 0.001, 4.164, 14.999], ["N", 0.001, 1.003, 12.765]], "their_moments_muB": [0.0, 0.0, 0.0, 0.0, 0.0, -0.05, 0.05, -0.04, 0.0, 0.04, 0.0, 0.0, 0.0, -0.01, 0.01, -0.04, 0.04, 0.0, 0.0, 0.0, 0.04, -0.04, 0.0, 0.0, 0.0, 0.01, -0.01, 0.39, -0.39, -0.73, 0.74, 0.0, 0.0, 0.0, 0.0, 0.0]}, "notes_on_the_results": {"doubts": ["It has moments in r²SCAN, unlike the bulk in these runs. r²SCAN tends to overestimate a metal's moments, so they may be too large or spurious.", "In RPBE the conductance changes by over half within 0.1 eV of the chemical potential, so a small error in the levels would move it much."]}, "run_times": ["r²SCAN relaxation of a bulk crystal, in VASP, 2 runs (2 atoms): 19 to 41 s each on 16 vCPUs (AMD EPYC).", "r²SCAN bands of a bulk crystal, in VASP (2 atoms): 343 s on 16 vCPUs (Intel Xeon).", "PBEsol relaxation of a bulk crystal, in VASP, 2 runs (2 atoms): 12 to 13 s each on 16 vCPUs (AMD EPYC, Intel Xeon).", "PBEsol bands of a bulk crystal, in VASP (2 atoms): 87 s on 16 vCPUs (Intel Xeon).", "RPBE relaxation of a bulk crystal, in VASP, 2 runs (2 atoms): 11 to 15 s each on 16 vCPUs (AMD EPYC, Intel Xeon).", "RPBE bands of a bulk crystal, in VASP (2 atoms): 105 s on 16 vCPUs (Intel Xeon).", "PBEsol relaxation of a wire, in VASP, 2 runs (36 atoms): 1,477 to 1,989 s each on 32 vCPUs (AMD EPYC, Intel Xeon).", "r²SCAN relaxation of a wire, in VASP, 2 runs (36 atoms): 1,021 to 1,175 s each on 32 vCPUs (AMD EPYC, Intel Xeon).", "r²SCAN single point of a wire, in VASP, 3 runs (36 atoms): 713 to 7,138 s each on 32 vCPUs (AMD EPYC, Intel Xeon).", "r²SCAN relaxation of a wire, in VASP, which ended unfinished (36 atoms): 1,985 s on 32 vCPUs (Intel Xeon).", "r²SCAN bands of a wire, in VASP (36 atoms): 4,102 s on 32 vCPUs (Intel Xeon).", "r²SCAN single point of a bulk crystal, in VASP (2 atoms): 110 s on 16 vCPUs (Intel Xeon).", "PBEsol bands of a wire, in VASP (36 atoms): 2,703 s on 32 vCPUs (Intel Xeon).", "PBEsol single point of a wire, in VASP (36 atoms): 643 s on 32 vCPUs (AMD EPYC).", "PBEsol single point of a bulk crystal, in VASP (2 atoms): 24 s on 16 vCPUs (Intel Xeon).", "RPBE bands of a wire, in VASP (36 atoms): 2,426 s on 32 vCPUs (AMD EPYC).", "RPBE single point of a wire, in VASP (36 atoms): 691 s on 32 vCPUs (Intel Xeon).", "RPBE single point of a bulk crystal, in VASP (2 atoms): 41 s on 16 vCPUs (AMD EPYC)."]}